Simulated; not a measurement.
{"formula": "SrZrN2", "space_group": "I4_1/amd", "property": "refractive index and optical absorption", "method": {"name": "r²SCAN by independent particles, moved to HSE06's gap, without excitons, local fields, phonons or spin–orbit coupling", "program": "dft", "known_error": "In our tests on 54 crystals with direct gaps over 1.2 eV, it missed the refractive index measured below the gap by 3% on average, while Abbe numbers were about a quarter too high, and absorption near the edge was often only half the measured."}, "caution": "Some of these results are doubtful; see the notes after them.", "values": {"refractive_index_at_long_wavelengths": 3.16, "electronic_permittivity": 9.98, "refractive_index_at_589_nm": 3.01, "refractive_index_at_589_nm_by_polarisation": {"across c": 2.88, "along c": 3.26}, "birefringence_at_long_wavelengths": 0.429, "birefringence_at_589_nm": 0.38, "abbe_number": null, "onset_of_direct_absorption_at_1_per_μm_eV": 0.77, "onset_above_band_gap_eV": 0.02, "onset_of_direct_absorption_at_10_per_μm_eV": 2.23, "direct_absorption_at_589_nm_per_μm": 8.7, "efficiency_of_an_ideal_solar_cell_0.5_μm_thick_by_direct_absorption_percent": 24.1}, "structure": {"origin_choice": 2, "cell": {"a": 4.9, "c": 9.833}, "sites": [["Sr", "4a", 0, 0.75, 0.125], ["Zr", "4b", 0, 0.25, 0.375], ["N", "8e", 0, 0.25, 0.1536]], "relaxed_in": "r²SCAN", "starting_structure": "a guess, made by putting other elements into another crystal's structure, and relaxing or resizing it with learned potentials"}, "ground_state": {"method": "r²SCAN", "program": "dft", "energy_above_hull_meV_per_atom": 212, "magnetic_order": "none"}, "notes_on_the_results": {"notes": ["Every transition is moved up by 0.51 eV, which makes the least direct gap 0.77 eV, as in HSE06. The band gap in HSE06 is 0.74 eV, and without phonons nothing is absorbed between the two.", "The transition across r²SCAN's least direct gap, at Γ, is allowed: its Kane energy 2|p|²/m is 2.14 eV, as a mean over polarisations (3.2 across c and 0.00 along c). That is summed over the 3 transitions within about 0.03 eV of the lowest.", "Some polarisation reaches 1 per μm at 0.77 eV, and at 1.66 eV all of them do, a spread of 0.89 eV. By axis, it is first reached at 0.77 eV across c and 1.66 eV along c.", "Up to 8 eV, the mean ε₂, smoothed by 0.1 eV, has peaks of 4.3 at 1.0 eV, 8.3 at 4.1 eV and 9.6 at 5.5 eV.", "Light of 589 nm lies above the direct gap, so the index there is the real part of a complex one, which we haven't tested and which can change fast with the wavelength. The mean index rises by 0.1635 from 656 to 486 nm, for an Abbe number of 12.3, which doesn't count, since the crystal absorbs at or near those wavelengths.", "Sunlight (AM1.5G) offers 58.1 mA/cm² above the band gap of 0.74 eV, of which a film 500 nm thick on a mirror, with no reflection at its front, absorbs 56.4. With only the radiative loss of a perfect absorber with that gap, a film's efficiency would be 24.1%. That is as uncertain as the absorption near the edge.", "The shift exceeds the gap that it corrects, so the strength of the absorption near the edge is uncertain.", "Spin–orbit coupling, which is left out, narrows the least direct gap by 0.05 eV, and may move the onsets by as much.", "The onsets share the error of HSE06's gap. In our tests on 27 semiconductors to which it gave under 1 eV, HSE06 missed the measured gap by 0.2 eV on average.", "The remaining notes are on the crystal's structure and ground state.", "The crystal lies 212 meV per atom above another structure of this formula, one from the Materials Project in space group P4/nmm.", "Another structure of this formula, one from the Materials Project in space group R-3m, lies 208 meV per atom below the crystal.", "In r²SCAN, a gap as narrow as this crystal's is often half the real one, or less."]}, "run_times": {"this_property": ["HSE06 single point with band energies, 2 runs (8 atoms, 147 k-points): 14 s (bands at 3 k-points) and 16 s (bands at 4 k-points) on 16 vCPUs (AMD EPYC).", "r²SCAN single point with independent-particle optics (8 atoms, 245 k-points, 78 bands, k·p interpolation between the k-points): 19 s on 4 vCPUs (AMD EPYC).", "r²SCAN single point with independent-particle optics (8 atoms, 245 k-points, 1 k-point for the optics, 30 empty bands): 5 s on 4 vCPUs (AMD EPYC).", "Together these used 9.6 vCPU-minutes."]}}